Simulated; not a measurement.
{"formula": "Sr2YCr3O8", "space_group": "P4/mmm", "property": "relaxed structure and formation energy", "method": {"name": "r²SCAN+U (U = 1 eV on Cr)", "program": "dft", "known_error": "On oxides and halides with a U in our tests, it missed measured formation enthalpies by 0.03 eV per atom and volumes by 1% on average. Its competing phases and elements may have used one too. Put on one zero, their energies agreed within 0.13 meV per atom in nine of ten, but about one magnetic run in fifty ended in another state."}, "notes": ["A learned potential took the relaxation's first steps, and DFT finished it. No distortion of lower symmetry was looked for, except any that an order of spins or orbitals brings, so the crystal may be unstable against one.", "The hull is built from a list of measured and predicted phases of these elements, in the same method. Most of those were relaxed by a learned potential and then loosely by DFT, which in a few left the potential's cell as it was.", "The energies of the metals with a U, and of O₂, F₂ and Cl₂, each have a shift that is fitted to measured formation enthalpies.", "The states at the Fermi level are averaged over about 0.1 eV.", "A label such as Cr1 counts that element's sites, in the structure's order.", "The formation energy is relative to fcc Sr (ferromagnetic in r²SCAN, unlike the real metal; the moments lower that metal by about 8 meV per Sr atom), hcp Y (ferromagnetic in r²SCAN, unlike the real metal; the moments lower that metal by about 40 meV per Y atom), Cr's fitted energy and O₂'s fitted energy.", "Our list of phases has no other structure of this formula, so none was compared.", "r²SCAN+U can choose the wrong magnetic order, or give one to a crystal that really has none."], "caution": "Some of these results are doubtful; see the notes after them.", "values": {"formation_energy_eV_per_atom": -2.832, "energy_above_hull_meV_per_atom": 90, "band_gap_eV": 0.0, "states_at_fermi_level_per_eV_per_atom": 0.13, "unenhanced_sommerfeld_coefficient_mJ_per_K2_per_mol_of_atoms": 0.3, "density_g_per_cm3": 5.37, "volume_Å3_per_atom": 12.11, "magnetic_order": "ferrimagnetic", "kind_of_order_is_decided_in_this_method": false, "net_moment_μB_per_formula_unit": 3.36, "dimensions_of_bonding": 3, "is_polar": false, "nearest_neighbours_Å": {"Cr–O": 1.85, "Y–O": 2.39, "Sr–O": 2.61}, "neighbours": {"Sr": "12 O (4 at 2.61, 4 at 2.74 and 4 at 3.17 Å) [SrO₁₂ cuboctahedron]", "Y": "8 O at 2.39 Å [YO₈ cube]", "Cr1": "6 O (4 at 1.93 and 2 at 2.01 Å) [CrO₆ octahedron]", "Cr2": "5 O (1 at 1.85 and 4 at 1.98 Å) [CrO₅ square pyramid]", "O1 and O2": "2 Cr at 1.85 to 2.01 Å (180° apart) and 4 Sr at 2.61 to 2.74 Å", "O3": "2 Cr at 1.98 Å (155° apart), 2 Y at 2.39 Å and 2 Sr at 3.17 Å"}, "shortest_distances_of_other_pairs_Å": {"Sr–Cr": 3.25, "Y–Cr": 3.29, "Sr–Sr": 3.52, "Cr–Cr": 3.66, "Y–Y": 3.86, "Sr–Y": 3.93}, "lowest_mixture_of_other_formulas": [{"formula": "SrCr2O4", "space_group": "Pmmn", "share_of_atoms": 0.75, "formation_energy_eV_per_atom": -2.66, "structure_is_from": "the Materials Project"}, {"formula": "SrY2O4", "space_group": "Pnma", "share_of_atoms": 0.25, "formation_energy_eV_per_atom": -3.711, "structure_is_from": "the Materials Project"}], "energy_above_that_mixture_meV_per_atom": 90}, "structure": {"cell": {"a": 3.861, "c": 11.378}, "sites": [["Sr", "2g", 0, 0, 0.3451], ["Y", "1a", 0, 0, 0], ["Cr", "1d", 0.5, 0.5, 0.5], ["Cr", "2h", 0.5, 0.5, 0.161], ["O", "2e", 0, 0.5, 0.5], ["O", "2h", 0.5, 0.5, 0.3234], ["O", "4i", 0, 0.5, 0.124]], "relaxed_in": "r²SCAN+U (U = 1 eV on Cr)", "before_relaxation": {"source": "a guess, made by putting other elements into a known structure and scaling its cell", "space_group": "P4/mmm", "cell": {"a": 3.87, "c": 11.83}, "sites": [["Sr", "2g", 0, 0, 0.3487], ["Y", "1a", 0, 0, 0], ["Cr", "1d", 0.5, 0.5, 0.5], ["Cr", "2h", 0.5, 0.5, 0.164], ["O", "2e", 0, 0.5, 0.5], ["O", "2h", 0.5, 0.5, 0.3199], ["O", "4i", 0, 0.5, 0.1179]]}}, "notes_on_the_results": {"notes": ["Through its 12 O, Sr shares faces with 5 Sr, 1 Y and 8 Cr, and corners with 8 Sr and 4 Y. Through its 8 O, Y shares faces with 2 Sr, edges with 4 Y and 8 Cr, and corners with 8 Sr. Through its 6 O, Cr1 shares faces with 8 Sr, and corners with 6 Cr (Cr–O–Cr 180°). Through its 5 O, Cr2 shares faces with 4 Sr, edges with 4 Y, and corners with 5 Cr (Cr–O–Cr 155 to 180°).", "The magnetic order is undecided, since the lowest states are too close to rank with confidence.", "Occupations of the d shells' natural orbitals, out of 1 for each spin, with U = 1 eV on Cr: Cr1, majority 0.98 × 2, 0.88, 0.32, 0.28 and minority 0.27, 0.23, 0.14, 0.13 × 2; Cr2, majority 0.99, 0.97 × 2, 0.36, 0.32 and minority 0.22, 0.20, 0.14 × 2, 0.10.", "The electrons with a U may settle in several states, and this is the lowest that a search found in this cell.", "The crystal comes out as a metal with its U, which suits insulators: a U favours moments, and an order of charges or orbitals that would open a gap can be missed."]}, "run_times": {"relaxation_and_ground_state": ["The learned potential PET-OMat, first guess at the structure, which DFT may not use (14 atoms): 12 s on 4 vCPUs (AMD EPYC).", "r²SCAN+U single point, 17 runs (spin-polarised): from 9 s (14 atoms, 32 k-points, light settings) to 40 s (28 atoms, 64 k-points, light settings) on 4 vCPUs (AMD EPYC), summing to 6.0 min.", "r²SCAN+U single point, 7 runs (spin-polarised): from 16 s (14 atoms, 486 k-points) to 66 s (28 atoms, 300 k-points) on 16 vCPUs (AMD EPYC), summing to 3.1 min.", "r²SCAN+U search for the lowest filling of the orbitals, 2 runs (14 atoms, 16 k-points, spin-polarised, light settings): 8 to 15 s each on 4 vCPUs (AMD EPYC).", "r²SCAN+U relaxation, 3 runs (spin-polarised): from 20 s (14 atoms, 256 k-points, 6 steps) to 71 s (28 atoms, 120 k-points, 6 steps) on 16 vCPUs (AMD EPYC), summing to 1.9 min.", "r²SCAN+U single point (14 atoms, 128 k-points, light settings): 14 s on 4 vCPUs (AMD EPYC).", "r²SCAN+U single point with band energies (14 atoms, 600 k-points, bands at 126 k-points, spin-polarised): 29 s on 16 vCPUs (AMD EPYC).", "Together these used 1.9 vCPU-hours."]}}